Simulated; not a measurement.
{"formula": "La6Co2Ge", "space_group": "Immm", "property": "relaxed structure and formation energy", "method": {"name": "r²SCAN", "program": "dft", "known_error": "On alloys and other crystals with few anions or none in our tests, it missed measured formation enthalpies by 0.05 eV per atom and volumes by 1.5% on average. Its competing phases and elements may have used any of our builds. Put on one zero, their energies agreed within 0.13 meV per atom in nine of ten, but about one magnetic run in fifty ended in another state."}, "notes": ["A learned potential took the relaxation's first steps, and DFT finished it. No distortion of lower symmetry was looked for, except any that an order of spins or orbitals brings, so the crystal may be unstable against one.", "The hull is built from a list of measured and predicted phases of these elements, in the same method. Most of those were relaxed by a learned potential and then loosely by DFT, which in a few left the potential's cell as it was.", "In our tests the cohesive energies of 22 transition metals missed by 0.4 eV per atom on average, and a compound carries its elements' errors in proportion.", "The states at the Fermi level are averaged over about 0.1 eV.", "A label such as La1 counts that element's sites, in the structure's order.", "The formation energy is relative to double hcp La, ferromagnetic fcc Co (lower in r²SCAN than its usual form) and diamond Ge.", "Our list of phases has no other structure of this formula, so none was compared.", "r²SCAN puts the magnetic metals Cr, Fe and Co too low in energy beside many of their compounds, so one that has been made can seem unstable, most of all where that element is among its competing phases. In our tests, the formation energies of CoSb, Co₂P, Zr₂Co, HfCo₂, FeGe, FeSi and Cr₃Si lay about 0.1 to 0.2 eV per atom above measured ones, but those of Pt's alloys with Cr or Fe (CrPt₃, FePt, FePt₃ and Fe₃Pt) lay about as far below."], "values": {"formation_energy_eV_per_atom": -0.224, "energy_above_hull_meV_per_atom": 76, "cohesive_energy_eV_per_atom": 4.33, "band_gap_eV": 0.0, "states_at_fermi_level_per_eV_per_atom": 0.48, "unenhanced_sommerfeld_coefficient_mJ_per_K2_per_mol_of_atoms": 1.13, "density_g_per_cm3": 6.77, "volume_Å3_per_atom": 27.9, "magnetic_order": "none", "dimensions_of_bonding": 3, "is_polar": false, "nearest_neighbours_Å": {"La–Co": 2.45, "Co–Ge": 2.78, "La–Ge": 3.1}, "neighbours": {"La1": "2 Co at 2.45 and 3.38 Å, 2 Ge at 3.10 and 3.59 Å and 8 La (2 at 3.62, 2 at 3.63 and 4 at 3.74 Å)", "La2": "3 Co (1 at 2.58 and 2 at 3.41 Å), 1 Ge at 3.34 Å and 10 La at 3.42 to 3.99 Å", "La3": "3 Co (1 at 2.96 and 2 at 3.01 Å), 2 Ge at 3.26 and 3.90 Å and 10 La at 3.45 to 3.99 Å", "Co1": "8 La (2 at 2.45, 2 at 2.96 and 4 at 3.41 Å, the nearest two 145° apart) and 1 Ge at 2.78 Å", "Co2": "8 La (2 at 2.58, 4 at 3.01 and 2 at 3.38 Å, the nearest two 84° apart) and 1 Co at 3.30 Å", "Ge1": "12 La (4 at 3.34, 4 at 3.59 and 4 at 3.90 Å) [icosahedron]", "Ge2": "2 Co at 2.78 Å (180° apart) and 8 La (4 at 3.10 and 4 at 3.26 Å)"}, "lowest_mixture_of_other_formulas": [{"formula": "La5CoGe2", "space_group": "Pnma", "share_of_atoms": 0.444, "formation_energy_eV_per_atom": -0.605, "structure_is_from": "Alexandria"}, {"formula": "La4Co", "space_group": "I4_1/amd", "share_of_atoms": 0.37, "formation_energy_eV_per_atom": -0.05, "structure_is_from": "Alexandria"}, {"formula": "LaCo", "space_group": "P6_3/mmc", "share_of_atoms": 0.185, "formation_energy_eV_per_atom": -0.07, "structure_is_from": "our own calculations"}], "energy_above_that_mixture_meV_per_atom": 76}, "structure": {"cell": {"a": 9.193, "b": 10.341, "c": 10.563}, "sites": [["La", "8l", 0, 0.3022, 0.2211], ["La", "8m", 0.1873, 0, 0.1619], ["La", "8n", 0.3006, 0.3333, 0], ["Co", "4g", 0, 0.2311, 0], ["Co", "4i", 0, 0, 0.344], ["Ge", "2b", 0, 0.5, 0.5], ["Ge", "2d", 0.5, 0, 0.5]], "relaxed_in": "r²SCAN", "before_relaxation": {"source": "a calculated one from the Alexandria database", "space_group": "Immm", "cell": {"a": 9.279, "b": 10.26, "c": 10.566}, "sites": [["La", "8l", 0, 0.3044, 0.2262], ["La", "8m", 0.1867, 0, 0.1609], ["La", "8n", 0.298, 0.3323, 0], ["Co", "4g", 0, 0.2276, 0], ["Co", "4i", 0, 0, 0.3514], ["Ge", "2b", 0, 0.5, 0.5], ["Ge", "2d", 0.5, 0, 0.5]]}}, "notes_on_the_results": {"notes": ["No lower state came from starting with parallel or opposed spins."]}, "run_times": {"relaxation_and_ground_state": ["The learned potential PET-OMat, first guess at the structure, which DFT may not use (18 atoms): 9 s on 4 vCPUs (Intel Xeon).", "r²SCAN single point, 2 runs (18 atoms): 34 s (96 k-points, light settings) and 1.8 min (3×3×3 k-mesh, spin-polarised) on 4 vCPUs (Intel Xeon).", "r²SCAN single point, 10 runs: from 10 s (18 atoms, 128 k-points, light settings) to 1.9 min (36 atoms, 64 k-points, spin-polarised, light settings) on 16 vCPUs, summing to 7.7 min.", "r²SCAN relaxation (18 atoms, 96 k-points, 7 steps): 28 s on 16 vCPUs (AMD EPYC).", "r²SCAN single point with band energies (18 atoms, 96 k-points, bands at 107 k-points): 4 s on one H100 GPU.", "Together these used 2.3 vCPU-hours and 4 s of an H100."]}}